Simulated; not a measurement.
{"what": "The least recoil energy that knocks SiF₂ off a surface, as in sputtering and in the ion step of plasma atomic layer etching", "surface": "a rearranged form of amorphous SiO₂ with OH, then modified (added HF: 4 in the cell, or 2.8 per nm²)", "kick": "It's given to the group SiF₂, led by its Si, along the outward normal. All its atoms get the same velocity, whereas a real collision usually hits one. Of a recoil of the Si alone, only 43% would be the motion of the group as a whole, so its threshold could be quite different.", "series": "Other records change the material, its ending, the modifier, its coverage, the kicked atoms or the angle.", "method": "Born–Oppenheimer molecular dynamics in plane-wave PAW DFT, with r²SCAN in VASP, a cutoff of 400 eV and no dipole correction. It has Γ alone, Gaussian smearing of 0.08 eV, whose free energy it follows, and the PAW files F, H, O and Si.", "search": "The kicked atoms are given one common velocity, and the rest start still, at 0 K. Velocity Verlet moves them on VASP's forces, with no thermostat and a time step that keeps each move under about 0.1 Å. As bonds stretch, the electrons are solved again from spin-polarised starts, and a lower state is taken. A trial near the threshold then goes back to about where that state became the lower. The energy that it still gains is added to the outward motion of the kicked atoms and their ligands. A trial ends once the leading atom has turned back, or has come clear, with whatever it carries, by 2.5 Å more than the covalent radii's sum and at least 4 Å, or by 0.8 Å less once it's over the whole slab and pulled by under 0.2 eV/Å. One that does neither in 1.6 ps or 700 steps, or that nears the slab's next image, counts as not leaving. One that is clear counts as leaving if it has energy to spare. That is its kinetic energy along the normal, less the binding that remains and the numerical drift of the total energy, of which a hot molecule, or one with atoms that weren't kicked, is charged only its rise's share. The binding comes from the slab and the fragment calculated apart, each neutral and as it stands. Kicks are tried until one that takes it off and one that doesn't lie within 6%. That assumes that a stronger kick never does less, which can fail where the atom runs into others or can take them with it. Where that seemed likely, a weaker kick was tried too.", "limits": "This is one site and one direction, and counts only the first flight. What leaves is taken to be neutral, and the electrons stay in their lowest state that was found. Their total spin is free to change, which a real flight may be too quick for, and would then cost more. There are no vibrations, which would spread the threshold, and no spin–orbit coupling, which would lower it for a heavy open-shell atom. It isn't the ion energy at which sputtering begins, since an ion passes on only part of its energy, and that has to be turned outwards.", "check_against_measurements": "Three thresholds in r²SCAN were checked against electron-beam damage. A threshold's largest part is the energy to free an atom, which was checked by 24 elements' cohesive energies, without zero-point or spin–orbit terms. In r²SCAN those are a mean of 0.36 eV (6%) off, and the differences between elements 0.51 eV (25%), of which 94% have the right sign. The three thresholds meet the marks that were set beforehand, and those differences miss theirs, of 20%. Neither check has a surface of this sort, so it's unchecked.", "slab": "F₄H₁₆O₆₀Si₂₉, over 145 Å². The slab was cut from a glass that the learned potential PET-MAD-S 1.6 quenched from the melt, and that r²SCAN+rVV10 relaxed to zero stress. Its lower part is held, and the cut bonds there are capped with H or OH. That potential chose which silanols to condense, and annealed the top, and r²SCAN+rVV10 then chose among several forms. This is one patch of 1.5 nm² of one glass, whose sites differ from each other and from other patches'. It has strained small rings, and hollows about 5 Å deep. All that, and any count in its name, describes the surface as it was first made. A further search with nothing added, on learned potentials and then in DFT, found a rearranged form, which is the start here. Its energy against the first, in eV a cell, is -1.62 in r²SCAN+rVV10, -2.00 in RPBE and -1.62 in rev-vdW-DF2. Back bonds broken: 3 Si–O. New ones: 2 Si–O. A real surface needn't have this form. The modified layer is the lowest, in r²SCAN+rVV10 in our DFT code, of those that learned potentials proposed after 5,088 trial structures. A plasma leaves a layer that is less ordered, and often thicker. Its lattice is r²SCAN+rVV10's, from our DFT code. Its free atoms were relaxed in r²SCAN in VASP, to a largest force of 0.03 eV/Å.", "threshold_in_r²SCAN": {"eV": 20.2, "between_eV": [19.66, 20.83], "found": "as the middle of those two kicks, to within 2.9%", "the_Si_leaves_just_above_it_as": "SiF₂O"}, "the_kicked_atoms": {"about": "In r²SCAN, before the kick. Bonds are judged by distance, up to 1.25 times the covalent radii's sum, but none is counted between a compound's cations, and only one for an H on a non-metal. Bader's charges scatter by about 0.1 e between like atoms.", "kicked_mass_Da": 66.1, "depth_of_the_Si_under_the_highest_atom_Å": 3.09, "bonds_to_the_rest_Å": {"Si–O": [1.59, 1.6]}, "bonds_within_the_group_Å": {"Si–F": [1.58, 1.59]}, "Bader_charges_e": {"the_kicked_Si": 3.25, "the_whole_group": 1.57, "mean_of_the_atoms_that_hold_it": {"O": -1.62}}, "the_slab's_gap_on_these_k_points_eV": 6.34}, "frozen_removal_energy": {"about": "The energy to take the kicked atoms far away with every atom frozen, theirs and the slab's, as single points on the r²SCAN structure. The slab and the free atoms are each neutral, and each the lowest that a few starting spins led to. The other methods start from r²SCAN's electronic states, and only rVV10 has long-range dispersion. Nothing relaxes, so it's more than a desorption energy.", "eV": {"r²SCAN": 10.39, "r²SCAN+rVV10": 10.65, "PBEsol": 10.28, "RPBE": 8.86, "HSE06": 10.04}, "the_methods": "agree that it costs energy", "spread_eV": 1.79, "spread_%_of_r²SCAN's": 17.3, "moments_in_r²SCAN_μB": {"free SiF₂": 0, "the slab that is left": 2.0}}, "trials_in_r²SCAN": [{"kick_eV": 14.84, "outcome": "the Si turned back", "after_fs": 93, "steps_calculated": 65, "highest_rise_of_the_group's_centre_Å": 2.38, "drift_of_the_total_energy_%_of_the_kick": 0.9}, {"kick_eV": 18.55, "outcome": "the Si turned back", "after_fs": 101, "steps_calculated": 74, "highest_rise_of_the_group's_centre_Å": 2.84, "drift_of_the_total_energy_%_of_the_kick": 0.9}, {"kick_eV": 19.66, "outcome": "the Si turned back", "after_fs": 119, "steps_calculated": 87, "highest_rise_of_the_group's_centre_Å": 3.11, "drift_of_the_total_energy_%_of_the_kick": 0.9}, {"kick_eV": 20.83, "outcome": "SiF₂O leaves", "after_fs": 201, "steps_calculated": 145, "highest_rise_of_the_group's_centre_Å": 3.73, "kinetic_energy_along_the_normal_eV": 0.17, "binding_that_remains_eV": 0.03, "spare_eV": 0.05, "drift_of_the_total_energy_%_of_the_kick": 1.3}, {"kick_eV": 21.98, "outcome": "SiF₂O leaves", "after_fs": 167, "steps_calculated": 124, "highest_rise_of_the_group's_centre_Å": 4.67, "kinetic_energy_along_the_normal_eV": 1.24, "binding_that_remains_eV": 0.05, "spare_eV": 1.09, "drift_of_the_total_energy_%_of_the_kick": 1.0}, {"kick_eV": 23.19, "outcome": "SiF₂O leaves", "after_fs": 142, "steps_calculated": 109, "highest_rise_of_the_group's_centre_Å": 5.06, "kinetic_energy_along_the_normal_eV": 2.63, "binding_that_remains_eV": 0.01, "spare_eV": 2.52, "drift_of_the_total_energy_%_of_the_kick": 0.9}], "the_slowest_flight_that_left": {"about": "In r²SCAN, after the kick of 20.83 eV. The rise, the kinetic energy and the pull are along the normal, for the centre of mass of the kicked atoms with any ligands that hung on them, less any that have broken away. Their moment is that within the PAW spheres, which hold only part of it.", "columns": ["fs", "rise_Å", "kinetic_energy_eV", "the_cell's_potential_energy_eV", "pull_back_eV_per_Å", "moment_μB"], "rows": [[6.9, 0.53, 18.95, 1.71, 6.41, 0.0], [13.7, 1.01, 15.22, 4.32, 8.54, 0.0], [22.53, 1.55, 10.64, 6.78, 8.21, 0.0], [32.47, 2.05, 6.72, 8.5, 7.19, 0.0], [45.17, 2.53, 3.79, 9.85, 5.18, 0.0], [63.17, 3.01, 1.36, 11.34, 4.43, 0.0], [105.17, 3.5, 0.07, 14.37, -0.8, 0.0]], "hardest_pull_eV_per_Å": 8.56, "at_a_rise_of_Å": 1.16, "as_SiF₂O_comes_clear": {"angle_from_the_normal_deg": 70, "kinetic_energy_of_its_sideways_motion_eV": 1.24, "kinetic_energy_of_its_rotation_and_vibration_eV": 2.25, "kinetic_energy_of_the_slab_eV": 4.12, "largest_move_of_an_atom_of_the_slab_Å": 1.3}}, "tests_of_the_method": {"The frozen removal energy in r²SCAN on a shifted 2×2 mesh": {"eV": 10.39, "difference_eV": 0.0, "difference_%": 0.0}}, "structure": {"about": "In Å, with atoms counted from 0.", "cell": [[12.048, 0.0, 0.0], [-0.184, 12.041, 0.0], [0.0, 0.0, 25.8]], "symbols": ["O", "Si", "Si", "Si", "O", "Si", "O", "O", "O", "O", "O", "O", "O", "O", "O", "O", "Si", "Si", "Si", "Si", "Si", "O", "O", "O", "O", "O", "H", "H", "O", "O", "H", "H", "H", "H", "Si", "Si", "O", "O", "O", "O", "O", "Si", "O", "O", "O", "O", "Si", "Si", "O", "Si", "Si", "O", "O", "O", "Si", "O", "O", "Si", "O", "O", "Si", "O", "Si", "Si", "Si", "O", "Si", "O", "O", "O", "O", "O", "O", "O", "O", "O", "O", "Si", "O", "O", "Si", "Si", "O", "O", "Si", "O", "Si", "Si", "O", "O", "O", "O", "O", "O", "O", "H", "H", "H", "F", "F", "H", "F", "F", "H", "H", "H", "H", "H", "H"], "positions": [[8.161, 3.645, 3.092], [6.606, 3.958, 3.436], [6.571, 8.685, 3.449], [0.771, 0.764, 3.654], [7.192, 10.182, 3.744], [9.444, 3.98, 4.027], [5.076, 8.57, 4.086], [7.549, 7.546, 4.092], [5.941, 2.668, 4.148], [2.237, 0.405, 4.21], [6.488, 5.182, 4.481], [9.145, 0.083, 4.704], [11.695, 0.874, 4.784], [9.067, 5.368, 4.81], [3.884, 10.753, 4.875], [9.703, 2.679, 4.951], [7.654, 6.183, 4.968], [7.948, 10.878, 5.0], [10.2, 1.178, 5.301], [4.285, 9.267, 5.312], [3.326, 0.06, 5.346], [8.806, 9.659, 5.647], [2.968, 8.441, 5.835], [6.863, 11.426, 6.101], [5.329, 9.28, 6.562], [2.308, 11.819, 6.685], [5.891, 4.253, 2.189], [6.495, 8.504, 2.0], [0.771, 2.226, 2.933], [0.269, 11.59, 2.618], [10.634, 4.226, 3.212], [2.94, 4.14, 3.884], [1.397, 2.37, 2.221], [11.44, 11.547, 2.236], [2.833, 4.277, 5.319], [5.273, 2.547, 5.618], [4.447, 1.169, 5.641], [2.687, 5.848, 5.643], [4.216, 3.724, 5.966], [1.548, 3.506, 5.954], [7.499, 6.413, 6.557], [2.991, 7.042, 6.654], [6.471, 2.643, 6.685], [10.207, 1.05, 6.918], [4.481, 6.914, 7.297], [11.497, 3.21, 7.579], [1.054, 3.266, 7.484], [6.972, 11.526, 7.722], [8.868, 3.162, 7.84], [10.237, 2.277, 7.993], [7.395, 2.502, 7.993], [1.93, 7.028, 7.887], [7.666, 0.928, 8.227], [8.104, 10.43, 8.107], [2.064, 0.369, 8.114], [1.784, 1.949, 8.034], [0.52, 11.716, 8.577], [11.509, 10.56, 8.895], [5.543, 11.349, 8.47], [3.077, 12.125, 9.144], [1.706, 5.931, 9.06], [12.448, 6.422, 9.86], [4.568, 11.848, 9.679], [8.04, 3.547, 12.265], [4.28, 5.226, 10.733], [5.295, 1.146, 10.37], [11.69, 6.437, 11.297], [2.957, 5.826, 10.084], [2.5, 8.855, 11.037], [12.364, 9.269, 9.434], [1.547, 4.489, 8.402], [9.36, 2.71, 11.944], [4.48, 10.701, 10.808], [9.805, 9.608, 11.897], [10.527, 11.168, 10.017], [6.651, 2.795, 11.877], [10.362, 1.754, 9.518], [9.211, 9.594, 7.242], [10.699, 10.142, 7.546], [9.192, 8.055, 7.728], [5.207, 8.268, 7.859], [7.929, 7.07, 7.963], [6.66, 7.957, 8.44], [4.274, 8.823, 9.053], [4.047, 9.151, 10.631], [10.117, 6.431, 11.057], [8.541, 6.258, 10.744], [5.765, 2.663, 10.545], [7.872, 7.642, 11.268], [5.034, 8.282, 11.588], [4.457, 3.641, 10.641], [8.324, 6.047, 9.142], [6.623, 3.137, 9.256], [7.976, 4.984, 11.528], [0.024, 7.761, 12.143], [9.493, 14.478, 11.062], [-1.871, 10.579, 10.771], [6.911, 7.802, 11.28], [12.137, 5.131, 12.073], [5.529, 5.921, 10.055], [10.46, 0.794, 9.746], [4.307, 5.682, 12.257], [7.998, 3.792, 13.824], [-1.48, 9.051, 12.134], [0.927, 8.116, 12.071], [13.837, 9.123, 10.41], [4.673, 7.625, 12.197], [9.062, 8.995, 11.732], [12.203, 8.391, 9.063]], "held_atoms": [0, 1, 2, 3, 4, 5, 6, 7, 8, 9, 10, 11, 12, 13, 14, 15, 16, 17, 18, 19, 20, 21, 22, 23, 24, 25, 26, 27, 28, 29, 30, 31, 32, 33], "kicked_atoms": [64, 99, 101], "direction_of_the_kick": [0, 0, 1], "moves_of_over_0.2_Å_by_the_end_of_the_trial_at_20.83_eV": {"O 36": [0.16, -0.15, -0.02], "O 38": [-0.1, -0.17, 0.03], "O 39": [-0.06, 0.19, -0.05], "Si 41": [-0.22, 0.04, -0.05], "O 44": [-0.23, 0.12, -0.05], "O 48": [0.22, -0.04, -0.56], "Si 49": [0.15, -0.02, -0.22], "Si 50": [0.29, -0.09, -0.39], "O 51": [-0.53, -0.1, -0.41], "O 52": [0.18, -0.09, -0.22], "O 55": [-0.04, -0.02, -0.2], "O 56": [0.24, -0.16, 0.24], "O 59": [0.27, 0.34, -0.16], "Si 60": [0.2, 0.15, -0.12], "O 61": [0.29, -0.06, 0.15], "Si 63": [0.84, -0.13, 0.02], "Si 64": [-0.68, -2.47, 4.24], "O 65": [0.46, -0.1, 0.05], "O 67": [0.28, 0.83, -0.68], "O 68": [0.04, 0.21, 0.01], "O 69": [-0.29, -0.25, -0.22], "O 70": [0.23, 0.0, 0.04], "O 71": [0.87, -0.09, 0.05], "O 73": [0.0, -0.25, 0.1], "O 75": [1.0, -0.45, -0.12], "O 76": [-0.23, -0.09, -0.24], "O 82": [-0.15, -0.16, -0.01], "O 83": [-0.03, 0.27, -0.13], "Si 86": [0.17, -0.1, 0.03], "Si 87": [1.16, -0.57, -0.18], "O 88": [-0.15, -0.45, 0.3], "O 89": [-0.24, -0.33, -0.21], "O 90": [-0.29, 0.28, 5.18], "O 92": [0.6, -0.15, -0.15], "O 93": [0.54, -0.29, -0.1], "H 95": [0.65, -0.18, 0.03], "H 97": [-0.16, -0.65, 0.33], "F 99": [-3.03, -4.09, 5.45], "H 100": [-0.18, -0.08, -0.26], "F 101": [-0.94, -2.5, 1.26], "F 102": [0.77, 0.06, -0.02], "H 103": [0.02, -0.24, 0.05], "H 104": [-0.03, 0.04, 0.36], "H 105": [0.1, -0.25, -0.06], "H 106": [-0.4, -0.49, -0.99], "H 107": [-0.02, -0.24, 0.26], "H 108": [0.05, 0.01, -0.58]}}, "run_times": ["r²SCAN relaxation in VASP (109 atoms): 1,020 s on 32 vCPUs (AMD EPYC).", "single point in VASP (r²SCAN), 7 runs (105 to 109 atoms): 52 to 510 s each on 32 vCPUs (AMD EPYC, Intel Xeon).", "single points of a free atom or molecule in VASP, in several spin states (r²SCAN), 4 runs (3 to 4 atoms): 37 to 70 s each on 16 vCPUs (AMD EPYC, Intel Xeon).", "a leg of a r²SCAN trajectory in VASP, 10 runs (109 atoms): 186 to 4,570 s each on 32 vCPUs (AMD EPYC, Intel Xeon).", "single points in VASP (r²SCAN, r²SCAN+rVV10, PBEsol, RPBE), 2 runs (106 to 109 atoms): 158 to 348 s each on 32 vCPUs (AMD EPYC, Intel Xeon).", "single points of a free atom or molecule in VASP, in several spin states (r²SCAN, r²SCAN+rVV10, PBEsol, RPBE) (3 atoms): 52 s on 16 vCPUs (Intel Xeon).", "r²SCAN single point in VASP, with Bader's charges by critic2 (109 atoms): 205 s on 32 vCPUs (AMD EPYC).", "single points in VASP (r²SCAN, HSE06), 2 runs (106 to 109 atoms): 386 to 829 s each on 32 vCPUs (AMD EPYC, Intel Xeon).", "single points of a free atom or molecule in VASP, in several spin states (r²SCAN, HSE06) (3 atoms): 60 s on 16 vCPUs (Intel Xeon)."]}